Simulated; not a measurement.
{"formula": "CoSi2", "space_group": "Fm-3m", "property": "dilute substitutional solute", "of": {"solute": "Ca"}, "method": {"name": "r²SCAN supercell, relaxed in a fixed cell and corrected for its strain", "program": "dft", "known_error": "In pure non-magnetic metals, plain r²SCAN missed 22 measured heats of solution by 0.13 eV on average and up to 0.5, 32 changes of volume by 0.6 Å³ and up to 3.8, with transition metals' the worst, and 18 bindings with a vacancy by 0.07 eV and up to 0.2, and all three heats at saturation were 0.3 to 0.7 eV too high; no compound was checked."}, "notes": ["One atom of Ca took the place of one of Si or Co in a supercell of 60 atoms that repeats every 9.9 Å, and the atoms were relaxed in the fixed cell. Each of two unlike sites was calculated.", "No site between the atoms was calculated. Each relaxation kept its starting symmetry, so a lower form with less would have been missed. Zero-point motion and the entropy of vibrations are left out."], "caution": "Some of these results are doubtful; see the notes after them.", "structure": {"cell": {"a": 5.315}, "sites": [["Co", "4a", 0, 0, 0], ["Si", "8c", 0.25, 0.25, 0.25]], "relaxed_in": "r²SCAN", "starting_structure": "a measured one from the Crystallography Open Database"}, "values": {"heat_of_solution_from_its_element_eV": null, "heat_of_solution_at_saturation_eV": null, "change_of_volume_Å3_per_solute_atom": null, "strongest_binding_with_a_neighbouring_vacancy_that_is_not_rare_at_that_chemical_potential_eV": null}, "ground_state": {"method": "r²SCAN", "program": "dft", "energy_above_hull_meV_per_atom": 0, "magnetic_order": "none"}, "notes_on_the_results": {"notes": ["With the Ca on Co, a check fails. The electrons or holes that it frees crowd the bands of so small a supercell, which can make its energy far too high. So the numbers below are only as calculated, and none counts as a value.", "Its heat of solution on Si is 2.86 eV, counted from fcc Ca (space group Fm-3m). That is for the growth of the host that favours the solute most, with a chemical potential, counted from the element at 0 K, of −0.25 eV for Si, in equilibrium with solid CoSi from the Materials Project. It would be 3.48 eV on Co, in the growth that favours each. So those differences aren't site preferences. In a growth in which the host is poorest in Si, the Ca prefers the site of Si to that of Co by 1.11 eV. In a growth in which the host is poorest in Co, the Ca prefers the site of Si to that of Co by 0.37 eV. At saturation the heat on Si is 3.83 eV, with chemical potentials, counted from the elements at 0 K, of −0.97 eV for Ca and −0.25 eV for Si, in equilibrium with solid CoSi from the Materials Project and solid CaSi from the Materials Project. The higher that is, the less dissolves.", "Relaxing moves the nearest atoms: 4 Co by 0.15 Å outwards on average; 6 Si by 0.12 Å outwards on average. By the cell's stress and the host's bulk modulus, each atom of Ca would swell the crystal by 14.3 Å³, or 114% of a mean atom's volume. For the fixed cell's strain, 0.11 eV has been taken off its energy there. For so large a misfit, larger cells changed the heats by up to 0.2 eV in our tests. No moment was put on the solute.", "Its binding energy with a vacancy of Co at 2.30 Å is 1.38 eV, so they attract. There the Ca, which is on Si, moves 0.65 Å towards the empty site, which is 28% of the way. With other neighbours it is 1.27 eV for Si at 2.66 Å. Each is counted from the solute and the vacancy in cells of their own, with every cell corrected for its strain. A lone vacancy takes 1.30 eV on Co and 2.09 eV on Si, in the growth for which the heat of solution is given. A kind that takes over 0.3 eV more than the cheapest is rare, and its binding doesn't count."]}, "run_times": {"this_property": ["Choice of a supercell: 4 s on 16 vCPUs (Intel Xeon).", "r²SCAN single point, 7 runs: from 14 s (3 atoms, 3,840 k-points) to 9.5 min (59 atoms, 192 k-points) on 4 vCPUs, summing to 16 min.", "r²SCAN single point, 8 runs: from 32 s (60 atoms, 3×3×3 k-mesh, spin-polarised) to 4.7 min (59 atoms, 192 k-points) on 16 vCPUs (AMD EPYC), summing to 14 min.", "r²SCAN relaxation in a fixed cell, 9 runs (3×3×3 k-mesh): from 26 s (60 atoms, 4 steps) to 1.9 min (59 atoms, 10 steps) on 16 vCPUs (AMD EPYC), summing to 8.2 min.", "r²SCAN relaxation in a fixed cell (59 atoms, 3×3×3 k-mesh, 4 steps): 3 s on one H100 GPU.", "r²SCAN relaxation in a fixed cell, 2 runs (60 atoms, 3×3×3 k-mesh): 65 s (5 steps) and 79 s (4 steps) on 4 vCPUs.", "Together these used 7.1 vCPU-hours and 3 s of an H100.", "Its runs, timed or not, include those on the perfect crystal, but not any shared ones behind its elements' energies and its competing phases."]}}